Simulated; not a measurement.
{"formula": "CdZn4Se4S", "space_group": "Imm2", "property": "point defect", "of": {"defect": "S vacancy"}, "method": {"name": "HSE06 supercell at one k-point, with the atoms held where r²SCAN left them after a search in PBEsol, and corrected for its size", "program": "VASP 6.6.1, with our DFT code for the band gap and the permittivities, and pydefect 0.10.1 for the correction", "known_error": "Seven anion vacancies' levels were 0.5 eV from measured ones on average."}, "notes": ["Charges from +2 to 0 were calculated, in a supercell of 50 atoms whose images lie 9.9 Å apart. There, at one mean-value k-point, away from Γ, VASP relaxed seven defect structures with PBEsol, and then, with r²SCAN, the best at each charge that the defect held. A relaxation stops, often at its first step in the second functional, once it is predicted to gain under 4 meV more in the first or 8 meV in the second, and that gain is counted. One that runs out of steps may have up to 50 meV left. The size correction (after Kumagai and Oba) uses a static permittivity of 9.5.", "The remaining notes are on the crystal's structure and ground state.", "The gap in r²SCAN is typically 20 to 30% too narrow, by our tests."], "caution": "Some of these results are doubtful; see the notes after them.", "structure": {"cell": {"a": 4.03, "b": 20.11, "c": 5.722}, "sites": [["Cd", "2a", 0, 0, 0], ["Zn", "4d", 0, 0.203, 0.0213], ["Zn", "4d", 0, 0.4007, 0.0198], ["Se", "4d", 0, 0.105, 0.2758], ["Se", "4d", 0, 0.3016, 0.2743], ["S", "2b", 0, 0.5, 0.2309]], "relaxed_in": "r²SCAN", "starting_structure": "a calculated one from the Materials Project"}, "values": {"host_band_gap_eV": 2.3, "stable_charges": [2, 0], "further_charges_may_be_stable": true, "transition_levels": [{"charges": "+2/0", "above_valence_band_eV": 1.01, "below_conduction_band_eV": 1.29}]}, "ground_state": {"method": "r²SCAN", "program": "our DFT code", "energy_above_hull_meV_per_atom": 13, "magnetic_order": "none"}, "notes_on_the_results": {"notes": ["VASP then ran HSE06 on three of the defect's structures and on the perfect cell, with the atoms held. Those are the states that were stable in r²SCAN or might become so, and the hybrid hasn't tested any other charge. The valence-band top is the perfect cell's highest level, moved by r²SCAN's step from its k-point to the true top, and the gap of 2.3 eV is HSE06's by our DFT code.", "As the Fermi level rises through the gap, the defect's charge goes from +2 to 0. (+2/0) lies 1.01 eV above the valence-band top and 1.29 eV below the conduction-band bottom. It takes more than one electron at once (negative U), and there the charge +1 lies 0.39 eV higher. No negative state was found to be stable in the gap.", "Counting from the valence-band top, the study from r²SCAN's energies, in the same gap, has (+2/0) at 0.89 eV.", "At a charge of +2, its 2 nearest Zn (at first 2.33 Å away) move about 0.65 Å outwards, and its 2 nearest Cd (at first 2.54 Å away) move about 0.55 Å outwards. At a charge of 0, its 2 nearest Zn (at first 2.33 Å away) move by up to 0.3 Å outwards, and its 2 nearest Cd (at first 2.54 Å away) move about 0.7 Å inwards.", "No run was made at a negative charge, since the search stops where PBEsol shows no level of the defect's own for more electrons, so such a state isn't ruled out."]}, "run_times": {"this_property": ["Our DFT code, r²SCAN single point (10 atoms, 40 k-points): 6 s on 4 vCPUs (AMD EPYC 9R45).", "Our DFT code, HSE06 single point (10 atoms, 48 k-points): 54 s on 16 vCPUs (Intel Xeon).", "Our DFT code, r²SCAN single point with band energies (10 atoms, 100 k-points, bands at 4 k-points): 33 s on 4 vCPUs (Intel Xeon Platinum 8259CL).", "Our DFT code, r²SCAN DFPT Γ-point phonons, permittivity and Born charges with their ground state (10 atoms, 60 k-points, 405-point k-mesh for the density and further k-points of its own for the field's response): 6.5 min on 4 vCPUs (Intel Xeon 6975P-C).", "pydefect, finite-size charge corrections, 8 runs: 1 to 3 s each on 4 vCPUs (AMD EPYC), summing to 17 s.", "Its runs, timed or not, include those on the perfect crystal, and the semilocal search for the defect's structures."]}}